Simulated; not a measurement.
{"formula": "Pd6Bi2Te", "space_group": "Immm", "property": "electric field gradients and quadrupole couplings", "method": {"name": "r²SCAN", "program": "our DFT code", "known_error": "In our tests on 74 crystals, 83 quadrupole couplings of various elements lay typically 10% from the measured ones, and within 25% four times in five, though small ones can be far off."}, "notes": ["The gradients are for atoms at rest. Vzz is the tensor's principal value of largest size. A coupling is the size of eQVzz/h, for the isotope's tabulated quadrupole moment Q (Stone, IAEA, INDC(NDS)-0833, 2021, and for Bi arXiv:2503.19488). A site's number counts its element's sites in the structure's order. The gradients are calculated with harder PAW data than usual, which can change the gradients at elements other than Bi by about a tenth.", "Spin–orbit coupling is left out, which can move the gradients at and beside Bi and Te. In our tests it moved some heavy elements' by next to nothing, and Bi's in Bi₂Se₃ by over half."], "caution": "Some of these results are doubtful; see the notes after them.", "structure": {"cell": {"a": 3.44, "b": 7.75, "c": 13.239}, "sites": [["Pd", "4g", 0, 0.2212, 0], ["Pd", "8l", 0, 0.2065, 0.3342], ["Bi", "4i", 0, 0, 0.165], ["Te", "2c", 0.5, 0.5, 0]], "relaxed_in": "r²SCAN", "starting_structure": "a calculated one from the Alexandria database"}, "values": {"sites": {"Pd1": {"Vzz_1e21_V_per_m2": 4.37, "asymmetry": 0.15, "isotope": "105Pd", "quadrupole_coupling_size_MHz": 69.7, "highest_NQR_line_MHz": 20.8}, "Pd2": {"Vzz_1e21_V_per_m2": 3.38, "asymmetry": 0.11, "isotope": "105Pd", "quadrupole_coupling_size_MHz": 53.9, "highest_NQR_line_MHz": 16.1}, "Bi": {"Vzz_1e21_V_per_m2": 52.7, "asymmetry": 0.01, "Vzz_axis": "along a", "isotope": "209Bi", "quadrupole_coupling_size_MHz": 538, "highest_NQR_line_MHz": 89.7}, "Te": {"Vzz_1e21_V_per_m2": 17.4, "asymmetry": 0.87}}}, "ground_state": {"method": "r²SCAN", "program": "our DFT code", "energy_above_hull_meV_per_atom": 103, "magnetic_order": "none"}, "notes_on_the_results": {"notes": ["By Löwdin's projections, Bi's p orbital along the axis of Vzz holds 0.91 electrons, and the two across it 1.16 each on average. These counts move charge from anions to cations, so they compare only between sites with like neighbours, and to about 0.03 electron. In our tests such counts followed large changes of a gradient, but not always those of about 10%.", "The gradient at Pd1 and Pd2 is what is left of large parts that cancel. In our repeats of gradients over 0.3 × 10²¹ V/m² that passed our other checks, our DFT code's and VASP's sizes differed by over a quarter at 3 of 36 sites of Pd and 12 of 55 of Pt.", "At Pd1, Pd2 and Te, a coarser mesh of k-points may change the gradient by up to a quarter, or by 0.04 × 10²¹ V/m² where it is small.", "Where the asymmetry is near 1, Vzz's sign and axis say little."]}, "run_times": {"this_property": ["Our DFT code, r²SCAN single point with electric field gradients, 2 runs (9 atoms, 800 eV cutoff): 47 s (1,152 k-points) and 92 s (2,304 k-points) on 16 vCPUs (Intel Xeon).", "Our DFT code, r²SCAN single point (9 atoms, 540 k-points): 72 s on 4 vCPUs (Intel Xeon).", "Together these used 42 vCPU-minutes."]}}